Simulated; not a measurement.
{"formula": "YMg11Ag", "space_group": "C2/m", "property": "relaxed structure and formation energy", "method": {"name": "r²SCAN", "program": "dft", "known_error": "On alloys and other crystals with few anions or none in our tests, it missed measured formation enthalpies by 0.05 eV per atom and volumes by 1.5% on average. Its competing phases and elements may have used any of our builds. Put on one zero, their energies agreed within 0.13 meV per atom in nine of ten, but about one magnetic run in fifty ended in another state."}, "notes": ["A learned potential took the relaxation's first steps, and DFT finished it. No distortion of lower symmetry was looked for, except any that an order of spins or orbitals brings, so the crystal may be unstable against one.", "The hull is built from a list of measured and predicted phases of these elements, in the same method. Most of those were relaxed by a learned potential and then loosely by DFT, which in a few left the potential's cell as it was.", "In our tests the cohesive energies of 22 transition metals missed by 0.4 eV per atom on average, and a compound carries its elements' errors in proportion.", "The states at the Fermi level are averaged over about 0.1 eV.", "A label such as Mg1 counts that element's sites, in the structure's order.", "The formation energy is relative to hcp Y (ferromagnetic in r²SCAN, unlike the real metal; the moments lower that metal by about 40 meV per Y atom), hcp Mg and fcc Ag.", "Our list of phases has no other structure of this formula, so none was compared."], "values": {"formation_energy_eV_per_atom": -0.07, "energy_above_hull_meV_per_atom": 4, "cohesive_energy_eV_per_atom": 2.06, "band_gap_eV": 0.0, "states_at_fermi_level_per_eV_per_atom": 0.36, "unenhanced_sommerfeld_coefficient_mJ_per_K2_per_mol_of_atoms": 0.85, "density_g_per_cm3": 2.62, "volume_Å3_per_atom": 22.66, "magnetic_order": "none", "dimensions_of_bonding": 3, "is_polar": false, "nearest_neighbours_Å": {"Mg–Ag": 2.86, "Mg–Mg": 2.87, "Y–Mg": 3.54}, "neighbours": {"Y": "18 Mg at 3.54 to 3.87 Å and 2 Ag at 3.87 Å", "Mg1": "2 Ag at 2.87 Å, 8 Mg (4 at 2.94 and 4 at 3.04 Å) and 2 Y at 3.83 Å [icosahedron]", "Mg2": "10 Mg at 2.87 to 3.15 Å and 2 Y at 3.87 Å [icosahedron]", "Mg3": "1 Ag at 2.86 Å, 9 Mg at 2.94 to 3.38 Å and 2 Y at 3.56 and 3.60 Å [distorted icosahedron]", "Mg4": "1 Ag at 3.04 Å, 12 Mg at 3.04 to 3.64 Å and 1 Y at 3.54 Å", "Ag": "10 Mg (4 at 2.86, 2 at 2.87 and 4 at 3.04 Å) and 2 Y at 3.87 Å [icosahedron]"}, "lowest_mixture_of_other_formulas": [{"formula": "Mg", "share_of_atoms": 0.538}, {"formula": "YMg4Ag", "space_group": "P-62m", "share_of_atoms": 0.462, "formation_energy_eV_per_atom": -0.161, "structure_is_by_analogy": true}], "energy_above_that_mixture_meV_per_atom": 4}, "structure": {"cell": {"a": 5.74, "b": 14.378, "c": 7.652, "beta": 111.11}, "sites": [["Y", "2a", 0, 0, 0], ["Mg", "2c", 0, 0, 0.5], ["Mg", "4e", 0.25, 0.25, 0], ["Mg", "8j", 0.0995, 0.3964, 0.2151], ["Mg", "8j", 0.1815, 0.1719, 0.3555], ["Ag", "2d", 0, 0.5, 0.5]], "relaxed_in": "r²SCAN", "before_relaxation": {"source": "a calculated one from the Alexandria database", "space_group": "C2/m", "cell": {"a": 5.788, "b": 14.372, "c": 7.696, "beta": 111.2}, "sites": [["Y", "2a", 0, 0, 0], ["Mg", "2c", 0, 0, 0.5], ["Mg", "4e", 0.25, 0.25, 0], ["Mg", "8j", 0.0994, 0.3962, 0.2142], ["Mg", "8j", 0.1818, 0.1726, 0.3548], ["Ag", "2d", 0, 0.5, 0.5]]}}, "notes_on_the_results": {"notes": ["The relaxed crystal is itself among the listed phases, one from Alexandria.", "No lower state came from starting with parallel or opposed spins."]}, "run_times": {"relaxation_and_ground_state": ["The learned potential PET-MAD, first guess at the structure, which DFT may not use (13 atoms): 14 s on 4 vCPUs (AMD EPYC).", "r²SCAN single point, 4 runs (13 atoms): from 12 s (120 k-points, light settings) to 18 s (36 k-points, spin-polarised) on 4 vCPUs (AMD EPYC), summing to 64 s.", "r²SCAN single point, 8 runs: from 7 s (13 atoms, 160 k-points, light settings) to 25 s (26 atoms, 72 k-points, spin-polarised, light settings) on 16 vCPUs (AMD EPYC), summing to 2.1 min.", "r²SCAN relaxation (13 atoms, 160 k-points, 4 steps): 13 s on 16 vCPUs (AMD EPYC).", "r²SCAN single point with band energies (13 atoms, 192 k-points, bands at 243 k-points): 15 s on 16 vCPUs (AMD EPYC).", "Together these used 47 vCPU-minutes."]}}